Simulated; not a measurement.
{"formula": "Ag2ZnSnS4", "space_group": "I-42m", "property": "vacancy", "of": {"defect": "Zn vacancy", "charge": 0}, "method": {"name": "r²SCAN supercell, relaxed in a fixed cell", "program": "dft", "known_error": "In 25 pure metals the vacancy's energy was 0.3 eV from the measured one on average and up to 1.1 eV off, and five vacancies other than O's in compounds with a gap were 0.2 to 1.1 eV too low; no alloy or metallic compound was checked, and of magnetic compounds only two oxides, whose O vacancies were 0.3 and 0.9 eV too high."}, "notes": ["It is in a supercell of 64 atoms that repeats every 11.0 Å.", "In the compound the chemical potential of Zn is at most its element's, and wherever it is lower, the vacancy costs less by as much.", "A hybrid might put the form with bonded anions lowest, since a functional without exact exchange favours holes that are spread out. HSE with 34.5% exact exchange and spin–orbit coupling puts the Te–Te pair of CdTe's Cd vacancy 0.52 eV under the tetrahedral form (Kavanagh et al., arXiv:2103.00984).", "This functional tends to spread holes that may really be localised, with a distortion and a deep level, and no starting structure was made to localise a single one.", "Only the neutral defect was calculated, though in a crystal with a gap a charged one may cost less.", "The values leave out spin–orbit coupling.", "The remaining notes are on the crystal's structure and ground state.", "A real form can lie above another if it is made at high pressure or temperature. DFT can also misrank two forms, as r²SCAN puts rutile above anatase, and hcp Co above bcc.", "r²SCAN puts Cu's and Ag's filled d levels too high, so such a compound's gap is typically 0.6 to 1.1 eV too narrow, and can close."], "caution": "The crystal's structure or ground state is in some doubt; see the notes after the results.", "structure": {"cell": {"a": 5.482, "c": 12.202}, "sites": [["Ag", "4d", 0, 0.5, 0.25], ["Zn", "2a", 0, 0, 0], ["Sn", "2b", 0, 0, 0.5], ["S", "8i", 0.2442, 0.2442, 0.1145]], "relaxed_in": "r²SCAN", "starting_structure": "a calculated one from the Materials Project"}, "values": {"formation_energy_with_its_atom_put_in_its_element_eV": 3.24, "the_same_with_no_atom_moved_eV": 3.56, "element_as": "hcp Zn (space group P6_3/mmc)", "change_of_net_moment_muB": 0.0}, "ground_state": {"method": "r²SCAN", "program": "dft", "energy_above_hull_meV_per_atom": 20, "magnetic_order": "none"}, "notes_on_the_results": {"notes": ["Relaxing moves the nearest atoms: 4 S by 0.11 Å inwards.", "The crystal's gap in r²SCAN is 0.67 eV, and the vacancy leaves 2.0 holes in the valence band or near it. Electrons or holes crowd the band of so small a cell, and an estimate of that, 0.09 eV, has been taken off the energy.", "A learned potential (PET-OMat) gave DFT its first guess, and found no other low minimum by pushing the atoms around this vacancy. Two further starting structures for DFT had a new bond between two of the vacancy's anions. Those gave no clearly lower form. Also relaxed: the same site from a starting structure with bonded anions, 0.49 eV higher (its largest move is S's 0.90 Å and its shortest new contact is S–S at 2.08 Å).", "The remaining notes are on the crystal's structure and ground state.", "The crystal lies 20 meV per atom above another structure of this formula, one from Alexandria in space group I-4."]}, "run_times": {"this_property": ["The learned potential PET-OMat, relaxations of a supercell with a vacancy (63 atoms, 1 defect position): 28 s on 16 vCPUs (AMD EPYC).", "r²SCAN relaxation in a fixed cell, 4 runs (9 k-points): from 22 s (63 atoms, 4 steps) to 67 s (63 atoms, 9 steps) on 16 vCPUs (AMD EPYC), summing to 2.9 min.", "r²SCAN single point, 7 runs (63 atoms): from 40 s (32 k-points) to 1.7 min (9 k-points, spin-polarised) on 16 vCPUs (AMD EPYC), summing to 7.2 min.", "r²SCAN single point, 2 runs: 8 s (8 atoms, 72 k-points) and 52 s (63 atoms, 9 k-points) on 4 vCPUs (AMD EPYC).", "Together these used 2.9 vCPU-hours.", "Its runs, timed or not, include those on the perfect crystal, but not any shared ones behind its element's energy."]}}